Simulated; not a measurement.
{"subject": "A step of wet etching: the Si–N bond of Si(CH₃)(NH₂)₂–NHSiH₃, attacked in water by two HF, with 3 further water molecules", "context": "The cluster is a free molecule that stands for one site of SiCN, with no lattice to hold it. The etchant is met in concentrated HF. Clusters and etchants are crossed systematically, so this needn't be a workable etch, and one step's rate isn't a film's etch rate.", "cluster_smiles": "C[Si:1](N)(N)[NH:2][SiH3]", "etchant_smiles": "[FH:3].F", "numbered_atoms": "1 is the centre, 2 leaves it, and 3 or an atom like it attacks. Protons on N, O, S and halogens are free to move, so the names are of the starting forms.", "total_charge": 0, "method": {"search": "A learned potential (OrbMol-v2), with a correction for the solvent that we fitted to DFT, searched at random for the complexes, intermediates and saddles, with protons passing directly or by way of the other molecules. It kept only paths on which the named etchant breaks the named bond, though a water may bind the centre too, and which leave the cluster's other bonds whole. So an attack by another of the molecules, on another bond or on a capping group may be faster. Most of that search ran on a quicker network that we taught to copy the potential, which then refined the lowest. All structures are closed shells, so no path by way of radicals, or of the solid's own electrons and holes, was searched.", "structures_and_vibrations": "B3LYP-D4 in PySCF, in a C-PCM continuum of water with SMD's radii (but at least 2 Å for metals), then converged the lowest candidates, followed each saddle downhill to both its ends by relaxations in short steps, and gave the vibrations, by differences of its forces. Its basis is def2-SVP on H to F, and def2-TZVP on heavier atoms without the main groups' f functions, with diffuse functions on N, chalcogens and halogens. Every structure, vibration and energy here is from DFT or beyond. ", "energies": "Final energies are single points by PySCF, in the def2-TZVPD basis with density fitting, in SMD's continuum of water at 25 °C, with SMD18's radii for Br and I and at least 2 Å for each metal. Elements past Kr have def2's scalar-relativistic core potentials, and there is no other relativity, no spin–orbit coupling and no counterpoise correction. The second continuum is C-PCM, with 1.2 times the van der Waals radii (1.32 Å for H, and at least 2.4 Å for metals) and no surface tensions. The values in a vacuum are on the same structures. There most ions with two or more negative charges don't bind their last electrons, which only the basis holds in. CCSD(T) is a composite estimate of its basis limit in a vacuum, with ωB97M-V's solvation energy added: Hartree–Fock in quadruple zeta, MP2's correlation extrapolated from triple and quadruple zeta (both by PySCF), and Psi4's DLPNO-CCSD(T) less its local MP2 in triple zeta, with its normal cut-offs, but for a tight one on pairs and looser ones on triples. The bases are jun-cc-pV(n+d)Z for H, B to F and Al to Cl, cc-pwCVnZ for the d block, and aug-cc-pwCVnZ less its highest diffuse shell for the heavier p block, with core potentials from Cu on. The d block's outer cores and the heavier p block's d shells are correlated, and other cores are frozen. On 14 small reactions of ours, the local approximation was 0.014 eV (0.6% of their mean size) from canonical CCSD(T) on average, and at most 0.04 eV (3%), and bound every complex a little too weakly.", "charges_and_bond_orders": "Charges, Wiberg's bond orders (both in intrinsic atomic orbitals) and frontier levels are ωB97M-V's in SMD. Atoms are numbered by their lines in that point's own structure, and angles are in degrees.", "free_energies": "A free energy adds to each method's energy the zero-point and thermal terms of a rigid rotor and harmonic oscillator, with Grimme's free-rotor entropy for soft modes, at 1 mol/L. Each state is the lowest arrangement that was found for it, with no symmetry number or entropy of conformers, so values are for one bond. Changes of conformer and of hydrogen bonds, the moves of protons away from an intermediate's centre or within the reactants' and products' complexes, and a metal's uptake of water are all taken to be fast.", "barriers_and_rates": "The barrier is the largest rise in free energy along the path, from the separate reactants, their complex, or any intermediate that is reached before that rise's top. B3LYP-D4, with estimated thermal terms, judges which minima off the path are so reached. But where such a minimum seemed deep enough to raise the barrier, and its way in lay within about 30 kJ/mol of that top, ωB97M-V at 25 °C settles it for all methods. Every method's barrier is along the path that is lowest by ωB97M-V, which needn't be its own lowest. Rates are Eyring's, with no tunnelling or recrossing. The continuum is that of pure water at 25 °C at every temperature, which is a rough stand-in for a hot or concentrated bath, and its own entropy is counted in the energy. Bringing molecules together costs a gas's entropy here, so a barrier from the separate reactants probably grows too fast with temperature, by roughly 15 kJ/mol in 100 K, and these rates give no reliable activation energy."}, "known_errors": "These calculations missed their check against measurements, in every method. On 31 measured rates of molecules in water, ωB97M-V's barriers are 13 kJ/mol (17%) off on average, which is over a hundredfold in rate. It orders 49 of 53 clearly different pairs of molecules' rates rightly, but its differences are about as far off as the measured ones are large. Against 19 etch rates of Si, Ge and their compounds, each taken as one site's barrier, it's 27 kJ/mol (30%) off, and orders only 16 of 21 clear pairs rightly, so it doesn't predict selectivities. Its 22 activation energies are 30 kJ/mol (51%) too low on average. No molecule tested an oxidation, fluoride's attack on Si, or any bond of Si or Ge but Si–O, and nothing tested HfO₂, ZrO₂, a low-k film or any III–V compound but AlN. For Si–N bonds, ωB97M-V's barriers are 38 kJ/mol (40%) too low on average against six etch rates of silicon nitride, and they wrongly make it faster than silica in dilute HF. In our own tests, three new searches in place of the one, with an earlier and less thorough way of following them up, moved 102 barriers by 4 kJ/mol (6%) on average, 13 of them by over 10, and by at most 26. Converging and vibrating the structures again in a triple-zeta basis on every atom moved 21 smaller cases' barriers by 1.2 kJ/mol (1.4%) on average, and by at most 4. The forces leave out the grid's response. Adding it, on a finer grid, moved 34 structures' free energies by 0.3 kJ/mol on average (0.4% of a typical barrier), and by at most 3.", "separate_reactants": {"about": "The zero of every level is the cluster alone at 1 mol/L, and the etchant together with its waters at 1 mol/L, each in the continuum. That leaves out the coming together of HF and HF from a dilute bath, whose free energy is +4 kJ/mol by ωB97M-V at 1 mol/L, from three waters round each.", "cluster": {"centre": "Si2", "centre's_charge": 1.68, "centre's_neighbours": [{"atoms": "Si2–N5", "group": "NH(Si), which leaves", "length_ang": 1.739, "bond_order": 0.75, "charge": -1.2, "hydrogen_bonds_accepted": 0}, {"atoms": "Si2–C1", "group": "CH₃", "length_ang": 1.864, "bond_order": 0.79, "charge": -0.93, "angle_from_the_leaving_atom": 107}, {"atoms": "Si2–N3", "group": "NH₂", "length_ang": 1.724, "bond_order": 0.81, "charge": -1.04, "hydrogen_bonds_accepted": 0, "angle_from_the_leaving_atom": 103}, {"atoms": "Si2–N4", "group": "NH₂", "length_ang": 1.727, "bond_order": 0.82, "charge": -1.05, "hydrogen_bonds_accepted": 0, "angle_from_the_leaving_atom": 118}], "highest_filled_eV": -9.227, "lowest_empty_eV": 0.889}, "etchant_with_its_waters": {"molecules": "2 HF + 3 H₂O", "highest_filled_eV": -11.835}}, "mechanism": "associative: the centre takes a new group, and the bond breaks afterwards", "lowest_path_found": [{"point": "the reactants' complex", "molecules": "Si₂CH₁₃N₃²⁺ + 2 F⁻ + 3 H₂O", "free_energy_at_25_C_kJ_per_mol": {"ωB97M-V": -0.5, "PBE0-D3(BJ)": -10.1, "r²SCAN-D4": -11.4, "LC-ωPBE-D3(BJ)": -9.6, "ωB97M-V in C-PCM": 15.3}, "energy_without_thermal_terms_by_ωB97M-V_kJ_per_mol": -77.3, "centre": "Si2", "centre's_charge": 1.72, "centre's_neighbours": [{"atoms": "Si2–N5", "group": "NH(Si), which leaves", "length_ang": 1.69, "bond_order": 0.9, "charge": -1.17, "hydrogen_bonds_accepted": 0}, {"atoms": "Si2–C1", "group": "CH₃", "length_ang": 1.829, "bond_order": 0.9, "charge": -0.91, "angle_from_the_leaving_atom": 117}, {"atoms": "Si2–N3", "group": "NH₃", "length_ang": 1.809, "bond_order": 0.63, "charge": -0.83, "hydrogen_bonds_accepted": 0, "angle_from_the_leaving_atom": 109}, {"atoms": "Si2–N4", "group": "NH₃", "length_ang": 1.807, "bond_order": 0.64, "charge": -0.82, "hydrogen_bonds_accepted": 0, "angle_from_the_leaving_atom": 109}]}, {"point": "saddle 1", "what": "Between the two ends of its descents, Si2–F7 forms.", "unstable_mode_per_cm": "107i", "that_mode_mostly_changes": ["Si2–F7"], "free_energy_at_25_C_kJ_per_mol": {"ωB97M-V": -5.1, "PBE0-D3(BJ)": 5.2, "r²SCAN-D4": -1.6, "LC-ωPBE-D3(BJ)": -3.8, "ωB97M-V in C-PCM": 16.1}, "energy_without_thermal_terms_by_ωB97M-V_kJ_per_mol": -67.7, "note": "By ωB97M-V, with the thermal terms, it lies under a neighbouring minimum, and so is no barrier from that side.", "centre": "Si2", "centre's_charge": 1.68, "centre's_neighbours": [{"atoms": "Si2–N5", "group": "NH(Si), which leaves", "length_ang": 1.712, "bond_order": 0.82, "charge": -1.18, "hydrogen_bonds_accepted": 0}, {"atoms": "Si2–C1", "group": "CH₃", "length_ang": 1.851, "bond_order": 0.84, "charge": -0.9, "angle_from_the_leaving_atom": 116}, {"atoms": "Si2–N3", "group": "NH₃", "length_ang": 1.906, "bond_order": 0.52, "charge": -0.76, "hydrogen_bonds_accepted": 0, "angle_from_the_leaving_atom": 98}, {"atoms": "Si2–N4", "group": "NH₂", "length_ang": 1.725, "bond_order": 0.82, "charge": -1.0, "hydrogen_bonds_accepted": 1, "angle_from_the_leaving_atom": 118}, {"atoms": "Si2–F7", "group": "F", "length_ang": 2.393, "bond_order": 0.14, "charge": -0.59, "hydrogen_bonds_accepted": 3, "angle_from_the_leaving_atom": 84}]}, {"point": "intermediate 1", "what": "an adduct", "molecules": "Si₂CH₁₂N₃F + HF + 3 H₂O", "free_energy_at_25_C_kJ_per_mol": {"ωB97M-V": -38.1, "PBE0-D3(BJ)": -37.8, "r²SCAN-D4": -44.4, "LC-ωPBE-D3(BJ)": -37.8, "ωB97M-V in C-PCM": -33.1}, "energy_without_thermal_terms_by_ωB97M-V_kJ_per_mol": -113.7, "centre": "Si2", "centre's_charge": 1.71, "centre's_neighbours": [{"atoms": "Si2–N5", "group": "NH(Si), which leaves", "length_ang": 1.763, "bond_order": 0.73, "charge": -1.16, "hydrogen_bonds_accepted": 1}, {"atoms": "Si2–C1", "group": "CH₃", "length_ang": 1.875, "bond_order": 0.78, "charge": -0.92, "angle_from_the_leaving_atom": 118}, {"atoms": "Si2–N3", "group": "NH₃", "length_ang": 2.062, "bond_order": 0.38, "charge": -0.77, "hydrogen_bonds_accepted": 0, "angle_from_the_leaving_atom": 87}, {"atoms": "Si2–N4", "group": "NH₂", "length_ang": 1.761, "bond_order": 0.76, "charge": -0.99, "hydrogen_bonds_accepted": 1, "angle_from_the_leaving_atom": 122}, {"atoms": "Si2–F7", "group": "F", "length_ang": 1.734, "bond_order": 0.47, "charge": -0.64, "hydrogen_bonds_accepted": 0, "angle_from_the_leaving_atom": 90}]}, {"point": "saddle 2", "what": "Between the two ends of its descents, H25 moves from F8 to O9 and H26 moves from O9 to N4.", "unstable_mode_per_cm": "184i", "that_mode_mostly_changes": ["O9–H25", "F8–H25", "N4–H26"], "free_energy_at_25_C_kJ_per_mol": {"ωB97M-V": -41.2, "PBE0-D3(BJ)": -39.5, "r²SCAN-D4": -49.7, "LC-ωPBE-D3(BJ)": -40.8, "ωB97M-V in C-PCM": -33.7}, "energy_without_thermal_terms_by_ωB97M-V_kJ_per_mol": -110.8, "note": "By ωB97M-V, with the thermal terms, it lies under a neighbouring minimum, and so is no barrier from that side.", "centre": "Si2", "centre's_charge": 1.71, "centre's_neighbours": [{"atoms": "Si2–N5", "group": "NH(Si), which leaves", "length_ang": 1.738, "bond_order": 0.78, "charge": -1.17, "hydrogen_bonds_accepted": 0}, {"atoms": "Si2–C1", "group": "CH₃", "length_ang": 1.875, "bond_order": 0.79, "charge": -0.91, "angle_from_the_leaving_atom": 122}, {"atoms": "Si2–N3", "group": "NH₃", "length_ang": 2.039, "bond_order": 0.4, "charge": -0.78, "hydrogen_bonds_accepted": 0, "angle_from_the_leaving_atom": 88}, {"atoms": "Si2–N4", "group": "NH₂", "length_ang": 1.785, "bond_order": 0.69, "charge": -0.96, "hydrogen_bonds_accepted": 1, "angle_from_the_leaving_atom": 118}, {"atoms": "Si2–F7", "group": "F", "length_ang": 1.74, "bond_order": 0.46, "charge": -0.65, "hydrogen_bonds_accepted": 0, "angle_from_the_leaving_atom": 90}], "other_changing_bonds": [{"atoms": "N4–H26", "length_ang": 1.538, "bond_order": 0.25}, {"atoms": "F8–H25", "length_ang": 1.152, "bond_order": 0.4}, {"atoms": "O9–H25", "length_ang": 1.198, "bond_order": 0.43}, {"atoms": "O9–H26", "length_ang": 1.068, "bond_order": 0.6}]}, {"point": "intermediate 2", "what": "an adduct", "molecules": "Si₂CH₁₃N₃F⁺ + F⁻ + 3 H₂O", "free_energy_at_25_C_kJ_per_mol": {"ωB97M-V": -71.3, "PBE0-D3(BJ)": -67.8, "r²SCAN-D4": -74.8, "LC-ωPBE-D3(BJ)": -72.6, "ωB97M-V in C-PCM": -56.8}, "energy_without_thermal_terms_by_ωB97M-V_kJ_per_mol": -152.9, "centre": "Si2", "centre's_charge": 1.72, "centre's_neighbours": [{"atoms": "Si2–N5", "group": "NH(Si), which leaves", "length_ang": 1.722, "bond_order": 0.83, "charge": -1.16, "hydrogen_bonds_accepted": 0}, {"atoms": "Si2–C1", "group": "CH₃", "length_ang": 1.863, "bond_order": 0.82, "charge": -0.91, "angle_from_the_leaving_atom": 127}, {"atoms": "Si2–N3", "group": "NH₃", "length_ang": 2.001, "bond_order": 0.44, "charge": -0.78, "hydrogen_bonds_accepted": 0, "angle_from_the_leaving_atom": 89}, {"atoms": "Si2–N4", "group": "NH₃", "length_ang": 1.867, "bond_order": 0.56, "charge": -0.79, "hydrogen_bonds_accepted": 0, "angle_from_the_leaving_atom": 119}, {"atoms": "Si2–F7", "group": "F", "length_ang": 1.741, "bond_order": 0.46, "charge": -0.62, "hydrogen_bonds_accepted": 1, "angle_from_the_leaving_atom": 90}], "imaginary_modes_counted_as_real_per_cm": ["13i"]}, {"point": "saddle 3", "what": "Between the two ends of its descents, Si2–F8 forms.", "unstable_mode_per_cm": "70i", "that_mode_mostly_changes": ["Si2–F8"], "free_energy_at_25_C_kJ_per_mol": {"ωB97M-V": -53.3, "PBE0-D3(BJ)": -41.5, "r²SCAN-D4": -54.6, "LC-ωPBE-D3(BJ)": -50.9, "ωB97M-V in C-PCM": -35.6}, "energy_without_thermal_terms_by_ωB97M-V_kJ_per_mol": -125.2, "centre": "Si2", "centre's_charge": 1.72, "centre's_neighbours": [{"atoms": "Si2–N5", "group": "NH(Si), which leaves", "length_ang": 1.735, "bond_order": 0.75, "charge": -1.2, "hydrogen_bonds_accepted": 0}, {"atoms": "Si2–C1", "group": "CH₃", "length_ang": 1.882, "bond_order": 0.81, "charge": -0.89, "angle_from_the_leaving_atom": 107}, {"atoms": "Si2–N3", "group": "NH₃", "length_ang": 1.962, "bond_order": 0.45, "charge": -0.75, "hydrogen_bonds_accepted": 0, "angle_from_the_leaving_atom": 99}, {"atoms": "Si2–N4", "group": "NH₃", "length_ang": 1.971, "bond_order": 0.45, "charge": -0.76, "hydrogen_bonds_accepted": 0, "angle_from_the_leaving_atom": 100}, {"atoms": "Si2–F7", "group": "F", "length_ang": 1.673, "bond_order": 0.55, "charge": -0.6, "hydrogen_bonds_accepted": 0, "angle_from_the_leaving_atom": 100}, {"atoms": "Si2–F8", "group": "F", "length_ang": 2.663, "bond_order": 0.09, "charge": -0.65, "hydrogen_bonds_accepted": 3, "angle_from_the_leaving_atom": 170}]}, {"point": "intermediate 3", "what": "an adduct", "molecules": "Si₂CH₁₃N₃F₂ + 3 H₂O", "free_energy_at_25_C_kJ_per_mol": {"ωB97M-V": -87.1, "PBE0-D3(BJ)": -73.2, "r²SCAN-D4": -87.1, "LC-ωPBE-D3(BJ)": -83.5, "ωB97M-V in C-PCM": -74.1}, "energy_without_thermal_terms_by_ωB97M-V_kJ_per_mol": -166.1, "centre": "Si2", "centre's_charge": 1.72, "centre's_neighbours": [{"atoms": "Si2–N5", "group": "NH(Si), which leaves", "length_ang": 1.832, "bond_order": 0.61, "charge": -1.16, "hydrogen_bonds_accepted": 1}, {"atoms": "Si2–C1", "group": "CH₃", "length_ang": 1.914, "bond_order": 0.74, "charge": -0.9, "angle_from_the_leaving_atom": 96}, {"atoms": "Si2–N3", "group": "NH₃", "length_ang": 1.996, "bond_order": 0.43, "charge": -0.75, "hydrogen_bonds_accepted": 0, "angle_from_the_leaving_atom": 92}, {"atoms": "Si2–N4", "group": "NH₃", "length_ang": 1.963, "bond_order": 0.45, "charge": -0.75, "hydrogen_bonds_accepted": 0, "angle_from_the_leaving_atom": 94}, {"atoms": "Si2–F7", "group": "F", "length_ang": 1.774, "bond_order": 0.44, "charge": -0.63, "hydrogen_bonds_accepted": 1, "angle_from_the_leaving_atom": 173}, {"atoms": "Si2–F8", "group": "F", "length_ang": 1.74, "bond_order": 0.46, "charge": -0.64, "hydrogen_bonds_accepted": 0, "angle_from_the_leaving_atom": 88}], "imaginary_modes_counted_as_real_per_cm": ["16i"]}, {"point": "saddle 4", "what": "Between the two ends of its descents, H19 moves from O10 to N5.", "unstable_mode_per_cm": "953i", "that_mode_mostly_changes": ["O10–H19", "N5–H19"], "free_energy_at_25_C_kJ_per_mol": {"ωB97M-V": -54.9, "PBE0-D3(BJ)": -50.8, "r²SCAN-D4": -66.6, "LC-ωPBE-D3(BJ)": -55.4, "ωB97M-V in C-PCM": -49.7}, "energy_without_thermal_terms_by_ωB97M-V_kJ_per_mol": -134.7, "centre": "Si2", "centre's_charge": 1.74, "centre's_neighbours": [{"atoms": "Si2–N5", "group": "NH₂(Si), which leaves", "length_ang": 1.923, "bond_order": 0.51, "charge": -1.04, "hydrogen_bonds_accepted": 0}, {"atoms": "Si2–C1", "group": "CH₃", "length_ang": 1.909, "bond_order": 0.74, "charge": -0.9, "angle_from_the_leaving_atom": 96}, {"atoms": "Si2–N3", "group": "NH₃", "length_ang": 1.993, "bond_order": 0.44, "charge": -0.76, "hydrogen_bonds_accepted": 0, "angle_from_the_leaving_atom": 86}, {"atoms": "Si2–N4", "group": "NH₃", "length_ang": 1.981, "bond_order": 0.44, "charge": -0.77, "hydrogen_bonds_accepted": 0, "angle_from_the_leaving_atom": 88}, {"atoms": "Si2–F7", "group": "F", "length_ang": 1.723, "bond_order": 0.49, "charge": -0.66, "hydrogen_bonds_accepted": 0, "angle_from_the_leaving_atom": 170}, {"atoms": "Si2–F8", "group": "F", "length_ang": 1.718, "bond_order": 0.49, "charge": -0.63, "hydrogen_bonds_accepted": 0, "angle_from_the_leaving_atom": 91}], "other_changing_bonds": [{"atoms": "N5–H19", "length_ang": 1.244, "bond_order": 0.48}, {"atoms": "O10–H19", "length_ang": 1.28, "bond_order": 0.38}]}, {"point": "intermediate 4", "what": "an adduct", "molecules": "Si₂CH₁₄N₃F₂⁺ + OH⁻ + 2 H₂O", "free_energy_at_25_C_kJ_per_mol": {"ωB97M-V": -56.4, "PBE0-D3(BJ)": -47.9, "r²SCAN-D4": -63.4, "LC-ωPBE-D3(BJ)": -55.7, "ωB97M-V in C-PCM": -47.0}, "energy_without_thermal_terms_by_ωB97M-V_kJ_per_mol": -149.2, "centre": "Si2", "centre's_charge": 1.75, "centre's_neighbours": [{"atoms": "Si2–N5", "group": "NH₂(Si), which leaves", "length_ang": 1.993, "bond_order": 0.44, "charge": -0.96, "hydrogen_bonds_accepted": 0}, {"atoms": "Si2–C1", "group": "CH₃", "length_ang": 1.903, "bond_order": 0.76, "charge": -0.9, "angle_from_the_leaving_atom": 92}, {"atoms": "Si2–N3", "group": "NH₃", "length_ang": 1.976, "bond_order": 0.45, "charge": -0.76, "hydrogen_bonds_accepted": 0, "angle_from_the_leaving_atom": 89}, {"atoms": "Si2–N4", "group": "NH₃", "length_ang": 1.969, "bond_order": 0.46, "charge": -0.76, "hydrogen_bonds_accepted": 0, "angle_from_the_leaving_atom": 84}, {"atoms": "Si2–F7", "group": "F", "length_ang": 1.713, "bond_order": 0.49, "charge": -0.63, "hydrogen_bonds_accepted": 0, "angle_from_the_leaving_atom": 90}, {"atoms": "Si2–F8", "group": "F", "length_ang": 1.705, "bond_order": 0.51, "charge": -0.65, "hydrogen_bonds_accepted": 0, "angle_from_the_leaving_atom": 171}]}, {"point": "saddle 5", "what": "Between the two ends of its descents, H17 moves from N4 to O11.", "unstable_mode_per_cm": "849i", "that_mode_mostly_changes": ["N4–H17", "O11–H17"], "free_energy_at_25_C_kJ_per_mol": {"ωB97M-V": -46.3, "PBE0-D3(BJ)": -39.8, "r²SCAN-D4": -55.7, "LC-ωPBE-D3(BJ)": -44.2, "ωB97M-V in C-PCM": -39.6}, "energy_without_thermal_terms_by_ωB97M-V_kJ_per_mol": -125.5, "centre": "Si2", "centre's_charge": 1.73, "centre's_neighbours": [{"atoms": "Si2–N5", "group": "NH₂(Si), which leaves", "length_ang": 2.04, "bond_order": 0.41, "charge": -0.93, "hydrogen_bonds_accepted": 0}, {"atoms": "Si2–C1", "group": "CH₃", "length_ang": 1.909, "bond_order": 0.74, "charge": -0.9, "angle_from_the_leaving_atom": 176}, {"atoms": "Si2–N3", "group": "NH₃", "length_ang": 1.995, "bond_order": 0.43, "charge": -0.76, "hydrogen_bonds_accepted": 0, "angle_from_the_leaving_atom": 86}, {"atoms": "Si2–N4", "group": "NH₂", "length_ang": 1.872, "bond_order": 0.58, "charge": -0.9, "hydrogen_bonds_accepted": 1, "angle_from_the_leaving_atom": 85}, {"atoms": "Si2–F7", "group": "F", "length_ang": 1.737, "bond_order": 0.47, "charge": -0.64, "hydrogen_bonds_accepted": 0, "angle_from_the_leaving_atom": 84}, {"atoms": "Si2–F8", "group": "F", "length_ang": 1.718, "bond_order": 0.5, "charge": -0.65, "hydrogen_bonds_accepted": 0, "angle_from_the_leaving_atom": 86}], "other_changing_bonds": [{"atoms": "N4–H17", "length_ang": 1.35, "bond_order": 0.39}, {"atoms": "O11–H17", "length_ang": 1.175, "bond_order": 0.47}]}, {"point": "intermediate 5", "what": "an adduct", "molecules": "Si₂CH₁₃N₃F₂ + 3 H₂O", "free_energy_at_25_C_kJ_per_mol": {"ωB97M-V": -49.3, "PBE0-D3(BJ)": -36.2, "r²SCAN-D4": -50.4, "LC-ωPBE-D3(BJ)": -43.4, "ωB97M-V in C-PCM": -34.5}, "energy_without_thermal_terms_by_ωB97M-V_kJ_per_mol": -135.5, "centre": "Si2", "centre's_charge": 1.74, "centre's_neighbours": [{"atoms": "Si2–N5", "group": "NH₂(Si), which leaves", "length_ang": 2.088, "bond_order": 0.37, "charge": -0.91, "hydrogen_bonds_accepted": 0}, {"atoms": "Si2–C1", "group": "CH₃", "length_ang": 1.911, "bond_order": 0.74, "charge": -0.9, "angle_from_the_leaving_atom": 172}, {"atoms": "Si2–N3", "group": "NH₂", "length_ang": 1.822, "bond_order": 0.64, "charge": -0.98, "hydrogen_bonds_accepted": 1, "angle_from_the_leaving_atom": 88}, {"atoms": "Si2–N4", "group": "NH₃", "length_ang": 2.027, "bond_order": 0.42, "charge": -0.75, "hydrogen_bonds_accepted": 0, "angle_from_the_leaving_atom": 83}, {"atoms": "Si2–F7", "group": "F", "length_ang": 1.72, "bond_order": 0.48, "charge": -0.64, "hydrogen_bonds_accepted": 0, "angle_from_the_leaving_atom": 85}, {"atoms": "Si2–F8", "group": "F", "length_ang": 1.735, "bond_order": 0.47, "charge": -0.63, "hydrogen_bonds_accepted": 1, "angle_from_the_leaving_atom": 83}]}, {"point": "saddle 6", "what": "Between the two ends of its descents, Si2–N5 breaks.", "unstable_mode_per_cm": "108i", "that_mode_mostly_changes": ["Si2–N5"], "free_energy_at_25_C_kJ_per_mol": {"ωB97M-V": -46.2, "PBE0-D3(BJ)": -30.9, "r²SCAN-D4": -46.4, "LC-ωPBE-D3(BJ)": -36.4, "ωB97M-V in C-PCM": -35.7}, "energy_without_thermal_terms_by_ωB97M-V_kJ_per_mol": -127.1, "centre": "Si2", "centre's_charge": 1.77, "centre's_neighbours": [{"atoms": "Si2–N5", "group": "NH₂(Si), which leaves", "length_ang": 2.538, "bond_order": 0.17, "charge": -0.97, "hydrogen_bonds_accepted": 0}, {"atoms": "Si2–C1", "group": "CH₃", "length_ang": 1.887, "bond_order": 0.76, "charge": -0.92, "angle_from_the_leaving_atom": 173}, {"atoms": "Si2–N3", "group": "NH₂", "length_ang": 1.795, "bond_order": 0.68, "charge": -0.98, "hydrogen_bonds_accepted": 1, "angle_from_the_leaving_atom": 83}, {"atoms": "Si2–N4", "group": "NH₃", "length_ang": 1.973, "bond_order": 0.46, "charge": -0.74, "hydrogen_bonds_accepted": 0, "angle_from_the_leaving_atom": 79}, {"atoms": "Si2–F7", "group": "F", "length_ang": 1.695, "bond_order": 0.51, "charge": -0.63, "hydrogen_bonds_accepted": 0, "angle_from_the_leaving_atom": 80}, {"atoms": "Si2–F8", "group": "F", "length_ang": 1.711, "bond_order": 0.49, "charge": -0.61, "hydrogen_bonds_accepted": 1, "angle_from_the_leaving_atom": 78}]}, {"point": "the products' complex", "molecules": "SiCH₁₀N₂OF⁺ + SiH₅N + F⁻ + 2 H₂O", "free_energy_at_25_C_kJ_per_mol": {"ωB97M-V": -105.6, "PBE0-D3(BJ)": -100.6, "r²SCAN-D4": -112.6, "LC-ωPBE-D3(BJ)": -103.9, "ωB97M-V in C-PCM": -99.6}, "energy_without_thermal_terms_by_ωB97M-V_kJ_per_mol": -184.4, "centre": "Si2", "centre's_charge": 1.79, "centre's_neighbours": [{"atoms": "Si2–N5", "group": "NH₂(Si), which leaves", "length_ang": 4.054, "bond_order": 0, "charge": -1.03, "hydrogen_bonds_accepted": 1}, {"atoms": "Si2–C1", "group": "CH₃", "length_ang": 1.864, "bond_order": 0.8, "charge": -0.93}, {"atoms": "Si2–N3", "group": "NH₃", "length_ang": 1.988, "bond_order": 0.43, "charge": -0.76, "hydrogen_bonds_accepted": 0}, {"atoms": "Si2–N4", "group": "NH₃", "length_ang": 1.943, "bond_order": 0.47, "charge": -0.77, "hydrogen_bonds_accepted": 0}, {"atoms": "Si2–F7", "group": "F", "length_ang": 1.654, "bond_order": 0.57, "charge": -0.6, "hydrogen_bonds_accepted": 0}, {"atoms": "Si2–O9", "group": "OH", "length_ang": 1.639, "bond_order": 0.8, "charge": -0.95, "hydrogen_bonds_accepted": 0}]}], "another_path": {"mechanism": "associative: the centre takes a new group, and the bond breaks afterwards", "points": ["the reactants' complex", {"point": "saddle 7", "what": "Between the two ends of its descents, Si2–F7 forms.", "unstable_mode_per_cm": "127i", "that_mode_mostly_changes": ["Si2–F7"], "free_energy_at_25_C_kJ_per_mol": {"ωB97M-V": 7.4, "PBE0-D3(BJ)": 10.4, "r²SCAN-D4": 0.7, "LC-ωPBE-D3(BJ)": 5.8, "ωB97M-V in C-PCM": 25.6}, "energy_without_thermal_terms_by_ωB97M-V_kJ_per_mol": -78.7, "centre": "Si2", "centre's_charge": 1.7, "centre's_neighbours": [{"atoms": "Si2–N5", "group": "NH(Si), which leaves", "length_ang": 1.689, "bond_order": 0.91, "charge": -1.15, "hydrogen_bonds_accepted": 0}, {"atoms": "Si2–C1", "group": "CH₃", "length_ang": 1.851, "bond_order": 0.84, "charge": -0.92, "angle_from_the_leaving_atom": 109}, {"atoms": "Si2–N3", "group": "NH₃", "length_ang": 1.831, "bond_order": 0.6, "charge": -0.78, "hydrogen_bonds_accepted": 0, "angle_from_the_leaving_atom": 115}, {"atoms": "Si2–N4", "group": "NH₃", "length_ang": 1.821, "bond_order": 0.62, "charge": -0.8, "hydrogen_bonds_accepted": 0, "angle_from_the_leaving_atom": 118}, {"atoms": "Si2–F7", "group": "F", "length_ang": 2.414, "bond_order": 0.12, "charge": -0.68, "hydrogen_bonds_accepted": 2, "angle_from_the_leaving_atom": 76}]}, "intermediate 2", "saddle 3", "intermediate 3", "saddle 4", "intermediate 4", "saddle 5", "intermediate 5", "saddle 6", "the products' complex"]}, "net_reaction": {"about": "That bond's reaction with the neutral reagent, between separate molecules in the continuum with no explicit water, each at 1 mol/L but for water, which is pure. Against eight measured equilibria, ωB97M-V's net reactions are 28 kJ/mol (109%) too favourable for the four in which HF replaces a borate's OH, and 6 (47%) off on average for the rest. Against the NBS tables (Wagman et al., J. Phys. Chem. Ref. Data 11, Suppl. 2, 1982), ωB97M-V in SMD hydrates a lone HF 14 kJ/mol (43%) too weakly, and a water 4 kJ/mol (16%) too strongly, which by itself makes the side with HF too high.", "smiles": "C[Si](N)(N)N[SiH3] + F >> C[Si](N)(N)F + N[SiH3]", "free_energy_at_25_C_kJ_per_mol": {"ωB97M-V": -87.0, "PBE0-D3(BJ)": -81.7, "r²SCAN-D4": -90.6, "LC-ωPBE-D3(BJ)": -82.3, "CCSD(T)": -84.4, "ωB97M-V in C-PCM": -87.7}, "energy_without_thermal_terms_by_ωB97M-V_kJ_per_mol": -80.1}, "other_saddles_or_held_points": {"about": "These are the structures' own B3LYP-D4 energies, with no thermal terms, above the reactants' complex. None is on the paths above.", "list": [{"between": ["the products' complex", "an adduct"], "is_a_saddle": true, "energy_kJ_per_mol": -28.7, "changing_bonds_ang": ["Si–N 2.44"]}, {"between": ["intermediate 2", "an adduct"], "is_a_saddle": true, "energy_kJ_per_mol": 8.6, "changing_bonds_ang": ["Si–O 2.61", "F–H 1.47", "O–H 1.02"]}, {"between": ["the products' complex", "intermediate 4"], "is_a_saddle": true, "energy_kJ_per_mol": 13.3, "changing_bonds_ang": ["Si–N 3.15"]}, {"between": ["an adduct", "an adduct"], "is_a_saddle": true, "energy_kJ_per_mol": 14.3, "changing_bonds_ang": ["N–H 1.41", "F–H 1.15", "O–H 1.14", "O–H 1.21"]}]}, "starts_in_the_search": 9688, "series": ["Si–NHSiH₃, with NH₂ or CH₃ on the centre, in which what changes is the number of CH₃ groups on the centre", "Si(CH₃)(NH₂)₂–NHSiH₃ with each etchant"], "structures_ang": {"the separate cluster": ["C -0.803 -0.212 -2.099", "Si 0.226 -0.008 -0.558", "N 0.788 1.567 -0.137", "N 1.670 -0.920 -0.812", "N -0.777 -0.439 0.795", "Si -0.579 0.009 2.448", "H -1.707 0.415 -2.049", "H -0.234 0.074 -2.998", "H -1.126 -1.260 -2.221", "H 0.125 2.284 0.151", "H 1.556 1.983 -0.659", "H 1.611 -1.806 -1.311", "H 2.357 -0.991 -0.062", "H -1.529 -1.103 0.607", "H 0.823 -0.178 2.911", "H -0.931 1.430 2.718", "H -1.470 -0.845 3.276"], "the reactants' complex": ["C -1.421 -2.024 -0.602", "Si -0.282 -0.862 0.233", "N 1.028 -0.359 -0.908", "N -1.096 0.728 0.508", "N 0.406 -1.381 1.687", "Si 0.328 -2.910 2.522", "F 2.313 1.715 -0.061", "F -1.500 2.079 -1.655", "O 0.844 2.122 2.025", "O 0.791 3.476 -1.416", "O -0.264 0.501 -3.283", "H -0.895 -2.949 -0.883", "H -2.266 -2.285 0.053", "H -1.816 -1.555 -1.517", "H 1.696 -1.124 -1.066", "H 1.604 0.491 -0.558", "H -0.500 1.346 1.115", "H -1.990 0.611 1.002", "H 0.983 -0.679 2.161", "H 1.677 -3.519 2.632", "H -0.212 -2.726 3.891", "H -0.560 -3.799 1.742", "H 0.693 3.071 2.141", "H -1.305 1.287 -0.397", "H -0.879 -0.176 -3.603", "H 1.495 2.046 1.271", "H -0.064 2.993 -1.512", "H 0.639 -0.095 -1.848", "H 1.375 2.846 -0.932", "H -0.821 1.130 -2.741"], "saddle 1": ["C 1.454 1.457 0.524", "Si 0.433 -0.013 0.997", "N 1.199 -0.365 2.707", "N -1.178 0.147 1.594", "N 0.863 -1.487 0.240", "Si 1.378 -1.796 -1.381", "F -0.726 0.414 -1.052", "F -2.472 -1.074 -1.601", "O -1.799 2.899 -0.714", "O 0.335 1.519 -3.298", "O -2.573 -2.311 0.985", "H 1.192 2.308 1.173", "H 1.303 1.759 -0.519", "H 2.522 1.230 0.673", "H 2.202 -0.572 2.630", "H 0.773 -1.175 3.176", "H -1.844 0.650 1.011", "H -1.303 0.427 2.567", "H 0.697 -2.326 0.800", "H 2.077 -0.601 -1.908", "H 2.321 -2.945 -1.360", "H 0.279 -2.150 -2.315", "H -1.595 3.399 -1.518", "H 1.114 0.425 3.359", "H -1.718 -0.439 -1.370", "H -1.407 2.013 -0.869", "H -0.010 1.092 -2.483", "H 1.219 1.141 -3.411", "H -2.662 -2.096 0.039", "H -2.074 -1.531 1.327"], "intermediate 1": ["C 1.005 2.341 1.529", "Si 0.687 1.190 0.084", "N -1.249 0.927 0.744", "N -0.038 1.812 -1.396", "N 0.922 -0.537 0.350", "Si 2.486 -1.297 0.303", "F 2.264 1.298 -0.627", "F -2.463 -2.557 -0.027", "O -0.655 -1.996 -1.464", "O -1.227 -1.733 2.297", "O -1.065 -0.023 -3.205", "H 0.781 1.838 2.484", "H 2.050 2.684 1.561", "H 0.356 3.230 1.468", "H -1.294 0.438 1.643", "H -1.737 1.819 0.866", "H 0.607 2.343 -1.980", "H -0.896 2.355 -1.298", "H 0.306 -0.957 1.054", "H 2.997 -1.425 -1.083", "H 3.525 -0.623 1.125", "H 2.306 -2.668 0.851", "H -0.907 -1.341 -2.175", "H -1.808 0.372 0.089", "H -1.681 -2.301 -0.697", "H -0.038 -1.477 -0.876", "H -0.850 -2.500 2.751", "H -1.710 -2.105 1.528", "H -0.688 0.650 -2.559", "H -1.986 0.245 -3.340"], "saddle 2": ["C 1.168 2.577 0.819", "Si 0.813 1.131 -0.321", "N -1.050 0.976 0.495", "N -0.015 1.420 -1.876", "N 1.111 -0.510 0.165", "Si 2.501 -1.451 -0.223", "F 2.351 1.166 -1.134", "F -2.375 -1.426 -0.877", "O -0.938 -0.886 -2.655", "O -1.249 -2.495 1.309", "O -0.872 -0.467 3.142", "H 0.972 2.303 1.869", "H 2.209 2.924 0.743", "H 0.507 3.427 0.578", "H -1.004 0.698 1.486", "H -1.566 1.860 0.458", "H 0.595 1.810 -2.595", "H -0.858 1.996 -1.841", "H 0.398 -1.016 0.686", "H 2.702 -1.666 -1.681", "H 3.772 -0.899 0.318", "H 2.302 -2.791 0.395", "H -1.442 -0.773 -3.477", "H -1.633 0.269 0.029", "H -1.690 -1.186 -1.772", "H -0.540 0.071 -2.395", "H -1.756 -3.272 1.586", "H -1.701 -2.158 0.500", "H -1.649 -0.392 3.715", "H -1.062 -1.238 2.555"], "intermediate 2": ["C 2.252 0.207 -2.090", "Si 0.936 0.001 -0.788", "N 2.152 0.736 0.621", "N -0.098 1.528 -0.496", "N 0.667 -1.386 0.197", "Si -0.376 -2.730 -0.139", "F -0.303 -0.530 -1.889", "F -1.466 1.328 1.739", "O -3.043 0.126 -1.866", "O 0.645 0.775 3.120", "O -3.501 -0.003 0.876", "H 3.225 -0.167 -1.733", "H 2.380 1.278 -2.323", "H 1.994 -0.315 -3.022", "H 2.962 0.119 0.746", "H 2.539 1.656 0.385", "H -0.663 1.455 0.409", "H -3.363 -0.929 1.124", "H 0.806 1.504 3.736", "H -0.064 -3.396 -1.429", "H -0.158 -3.713 0.955", "H -1.816 -2.371 -0.149", "H 1.700 0.822 1.554", "H -2.714 0.486 1.253", "H 1.184 -1.469 1.071", "H -2.114 -0.157 -1.945", "H -0.209 1.003 2.656", "H -3.224 0.075 -0.898", "H -0.778 1.673 -1.249", "H 0.448 2.394 -0.426"], "saddle 3": ["C -1.588 -0.275 -1.132", "Si -0.562 -0.222 0.445", "N 0.501 -1.786 -0.078", "N -1.062 1.667 0.700", "N -1.511 -0.944 1.706", "Si -1.082 -1.195 3.355", "F 0.796 0.203 1.324", "F 1.233 0.643 -1.322", "O 0.970 -0.682 -3.561", "O 3.594 0.222 -0.280", "O 0.602 3.136 -1.292", "H -1.563 -1.256 -1.630", "H -2.637 -0.060 -0.862", "H -1.270 0.486 -1.857", "H -0.079 -2.554 -0.429", "H 1.145 -1.520 -0.829", "H -2.059 1.821 0.523", "H -0.877 1.982 1.656", "H -2.448 -1.246 1.442", "H -2.208 -1.895 4.024", "H 0.144 -2.025 3.499", "H -0.822 0.076 4.084", "H 1.068 -2.158 0.689", "H 2.699 0.388 -0.681", "H 1.050 -0.161 -2.718", "H 0.049 -0.978 -3.573", "H 4.202 0.202 -1.033", "H 0.928 2.194 -1.354", "H 1.329 3.631 -0.888", "H -0.543 2.303 0.069"], "intermediate 3": ["C -1.984 0.043 0.112", "Si -0.205 0.419 -0.488", "N -0.566 -0.196 -2.352", "N 0.308 1.300 1.190", "N 0.496 -1.203 -0.005", "Si 2.059 -1.754 -0.494", "F -0.703 2.018 -1.075", "F 1.379 0.870 -1.050", "O 0.588 -1.576 2.792", "O 0.474 3.138 -3.240", "O -1.215 0.287 3.663", "H -1.981 -0.654 0.966", "H -2.504 0.958 0.438", "H -2.604 -0.417 -0.676", "H 0.271 -0.148 -2.940", "H -0.893 -1.165 -2.381", "H 0.270 2.318 1.089", "H 1.267 1.068 1.462", "H -0.206 -1.945 -0.023", "H 3.143 -0.998 0.182", "H 2.327 -1.710 -1.960", "H 2.193 -3.183 -0.087", "H -1.282 0.374 -2.810", "H 0.088 2.724 -2.437", "H 0.565 -1.432 1.803", "H 0.370 -2.512 2.914", "H 1.356 2.744 -3.312", "H -2.086 0.046 3.314", "H -0.628 -0.469 3.414", "H -0.295 1.055 1.989"], "saddle 4": ["C 1.144 2.349 0.507", "Si 0.278 1.297 -0.829", "N -0.687 0.259 -2.230", "N -1.359 1.073 0.263", "N 0.860 -0.407 -0.154", "Si 2.406 -1.045 -0.713", "F -0.474 2.660 -1.567", "F 1.590 1.344 -1.937", "O -0.451 -0.161 2.782", "O -0.972 -2.091 -0.555", "O -1.689 -2.436 1.939", "H 1.596 3.242 0.044", "H 0.453 2.709 1.288", "H 1.955 1.804 1.016", "H -0.084 0.117 -3.045", "H -0.985 -0.676 -1.902", "H -2.054 0.408 -0.090", "H -1.837 1.974 0.348", "H -0.003 -1.281 -0.345", "H 3.535 -0.116 -0.485", "H 2.298 -1.395 -2.146", "H 2.677 -2.290 0.053", "H -1.516 0.755 -2.567", "H -1.455 -2.346 0.956", "H 0.883 -0.342 0.870", "H -0.792 0.131 3.640", "H -0.601 -2.907 -0.920", "H -2.655 -2.387 1.980", "H -0.936 -1.002 2.577", "H -1.123 0.761 1.221"], "intermediate 4": ["C -1.023 -0.280 -2.613", "Si 0.039 0.665 -1.348", "N -1.454 0.775 -0.059", "N 1.128 1.526 0.047", "N 0.609 -1.034 -0.474", "Si 2.147 -1.776 -1.017", "F 1.466 0.652 -2.296", "F -0.374 2.240 -1.856", "O -0.798 1.893 2.736", "O 0.571 -0.272 2.170", "O -1.697 -1.574 1.904", "H -1.492 0.406 -3.337", "H -0.410 -0.994 -3.188", "H -1.832 -0.859 -2.138", "H -2.278 1.119 -0.559", "H -1.313 1.409 0.742", "H -2.315 -1.256 2.577", "H 0.808 2.480 0.234", "H -0.150 -1.713 -0.605", "H 2.320 -3.028 -0.241", "H 3.246 -0.845 -0.701", "H 2.067 -2.097 -2.454", "H -1.719 -0.126 0.366", "H 1.215 -0.617 2.804", "H 0.654 -0.881 0.576", "H -1.551 1.645 3.291", "H 1.110 1.006 0.951", "H -0.257 1.045 2.629", "H -0.822 -1.111 2.108", "H 2.104 1.604 -0.249"], "saddle 5": ["C -1.313 -2.398 0.303", "Si -0.283 -0.910 0.910", "N 0.663 -0.828 -0.845", "N -1.495 0.403 0.353", "N 0.899 0.655 1.467", "Si 2.522 0.280 2.130", "F 1.061 -1.876 1.437", "F -0.866 -0.870 2.525", "O 1.397 2.309 -0.923", "O -1.257 -0.514 -3.232", "O -1.059 1.716 -1.758", "H -2.082 -2.679 1.041", "H -0.689 -3.289 0.123", "H -1.838 -2.174 -0.641", "H 1.282 -1.638 -0.926", "H 0.003 -0.879 -1.635", "H -1.273 1.118 -0.769", "H -1.647 1.102 1.084", "H 0.361 1.167 2.175", "H 2.395 -0.507 3.370", "H 3.323 -0.390 1.089", "H 3.160 1.581 2.456", "H 1.241 -0.001 -1.018", "H -1.273 0.369 -2.769", "H 1.014 1.329 0.685", "H 1.524 3.250 -0.733", "H -2.098 -0.933 -2.995", "H 0.472 2.227 -1.292", "H -1.734 2.407 -1.825", "H -2.413 -0.026 0.212"], "intermediate 5": ["C -2.176 -2.291 -0.125", "Si -0.661 -1.126 -0.138", "N -1.463 0.407 -0.708", "N 0.519 -2.661 0.462", "N 1.112 -0.037 0.022", "Si 2.100 0.164 -1.458", "F -0.106 -1.511 -1.720", "F -0.809 -0.701 1.537", "O -0.346 2.831 -1.107", "O 1.119 3.276 1.121", "O -0.153 1.596 2.957", "H -3.062 -1.759 0.260", "H -2.049 -3.190 0.501", "H -2.422 -2.635 -1.144", "H -1.908 0.247 -1.614", "H -2.226 0.660 -0.075", "H 0.388 -2.852 1.459", "H 1.528 -2.568 0.311", "H 1.695 -0.404 0.783", "H 3.189 1.122 -1.142", "H 2.694 -1.147 -1.790", "H 1.276 0.710 -2.549", "H -0.766 1.907 -0.959", "H 0.607 3.159 0.276", "H 0.815 0.881 0.368", "H -1.094 3.446 -1.156", "H 2.030 3.029 0.901", "H -0.391 0.793 2.455", "H 0.319 2.165 2.309", "H 0.240 -3.510 -0.037"], "saddle 6": ["C -2.360 -2.311 -0.119", "Si -0.823 -1.217 -0.189", "N -1.455 0.359 -0.772", "N 0.391 -2.631 0.461", "N 1.385 0.032 -0.116", "Si 2.235 0.094 -1.648", "F -0.218 -1.611 -1.722", "F -0.795 -0.657 1.428", "O -0.133 2.718 -0.980", "O 0.902 3.431 1.430", "O 0.529 1.183 3.046", "H -3.124 -1.854 0.531", "H -2.174 -3.331 0.258", "H -2.802 -2.408 -1.125", "H -1.844 0.269 -1.712", "H -2.219 0.683 -0.175", "H 0.140 -2.922 1.410", "H 1.382 -2.382 0.484", "H 1.971 -0.310 0.651", "H 3.398 1.024 -1.609", "H 2.748 -1.266 -1.934", "H 1.323 0.552 -2.715", "H -0.620 1.826 -0.913", "H 0.493 3.217 0.551", "H 1.033 0.939 0.192", "H -0.796 3.348 -1.299", "H 0.384 4.173 1.775", "H 0.078 0.538 2.471", "H 0.655 1.976 2.475", "H 0.315 -3.461 -0.136"], "the products' complex": ["C -1.169 2.474 -1.506", "Si -1.048 0.705 -0.933", "N -2.194 0.031 -2.410", "N -0.101 1.164 0.700", "N 0.205 -1.313 2.352", "Si -0.964 -2.514 1.907", "F -2.254 0.149 0.053", "F 2.504 -0.416 -0.643", "O 0.107 -0.333 -1.457", "O 2.716 2.049 0.098", "O 3.030 -1.968 1.357", "H -1.413 2.570 -2.575", "H -0.227 3.011 -1.316", "H -1.960 2.987 -0.932", "H -1.762 0.181 -3.327", "H -3.113 0.484 -2.437", "H 0.039 0.324 1.304", "H 0.826 1.587 0.533", "H 2.841 -1.396 0.560", "H -0.775 -3.840 2.565", "H -0.880 -2.728 0.443", "H -2.311 -2.019 2.279", "H 0.163 -0.984 3.319", "H -2.366 -0.977 -2.329", "H 1.040 -0.355 -1.077", "H 2.721 1.108 -0.234", "H -0.633 1.838 1.259", "H 2.774 2.599 -0.698", "H 3.023 -2.877 1.022", "H 1.182 -1.538 2.122"], "saddle 7": ["C -1.505 -2.287 -0.513", "Si -0.387 -0.998 0.205", "N 0.949 -0.922 -1.045", "N -1.389 0.514 0.048", "N 0.098 -1.483 1.749", "Si 1.297 -0.870 2.859", "F 1.098 0.765 0.921", "F -1.020 1.928 -2.103", "O -0.474 2.503 2.081", "O 1.351 2.617 -1.052", "O -0.069 -0.017 -3.476", "H -0.984 -3.254 -0.599", "H -2.394 -2.430 0.122", "H -1.848 -1.991 -1.518", "H 1.375 -1.848 -1.176", "H 1.688 -0.275 -0.743", "H -1.230 1.194 0.815", "H -2.390 0.279 0.059", "H -0.334 -2.360 2.047", "H 1.308 -1.908 3.932", "H 2.675 -0.826 2.318", "H 0.949 0.400 3.531", "H -0.412 3.335 1.587", "H -1.231 1.075 -0.863", "H -0.458 0.801 -3.047", "H 0.267 1.946 1.734", "H 1.347 1.982 -0.302", "H 0.613 -0.611 -1.999", "H 0.490 2.437 -1.498", "H 0.619 0.305 -4.076"]}, "run_times": ["search by a learned potential (OrbMol-v2) plus a model of solvation (30 atoms): 804 s on 32 vCPUs (Intel Xeon).", "convergence of saddles, with the descents to their ends, by B3LYP-D4 in C-PCM water, in PySCF, 11 runs (30 atoms): 338 to 864 s each on 8 vCPUs (AMD EPYC, Intel Xeon).", "relaxation of the lowest candidates by B3LYP-D4 in C-PCM water, in PySCF, 7 runs (30 atoms): 368 to 702 s each on 8 vCPUs (AMD EPYC, Intel Xeon).", "vibrations by B3LYP-D4 in C-PCM water, in PySCF, 14 runs (30 atoms): 439 to 1,164 s each on 32 vCPUs (AMD EPYC, Intel Xeon).", "def2-TZVPD single points in PySCF, in four functionals in SMD water, and in ωB97M-V also in C-PCM and a vacuum, 22 runs (2 to 30 atoms): 11 to 1,514 s each on 4 vCPUs (AMD EPYC, Intel Xeon).", "search by a learned potential (OrbMol-v2) plus a model of solvation, 3 runs (12 to 17 atoms): 130 to 203 s each on 16 vCPUs (AMD EPYC).", "relaxation of the lowest candidates by B3LYP-D4 in C-PCM water, in PySCF, 5 runs (2 to 17 atoms): 12 to 327 s each on 4 vCPUs (AMD EPYC).", "vibrations by B3LYP-D4 in C-PCM water, in PySCF (17 atoms): 150 s on 16 vCPUs (AMD EPYC).", "vibrations by B3LYP-D4 in C-PCM water, in PySCF, 4 runs (2 to 13 atoms): 7 to 196 s each on 4 vCPUs (AMD EPYC).", "search by a learned potential (OrbMol-v2) plus a model of solvation, 2 runs (2 to 7 atoms): 11 to 22 s each on 4 vCPUs (AMD EPYC)."]}